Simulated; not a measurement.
{"material": "amorphous Ge₀.₉Mg₀.₁O₁.₉ on GaN", "family": "amorphous insulators on GaN and silicon carbide", "design": {"channel": "GaN", "host": "Ge", "guest": "Mg", "share": 0.1, "nitrogen": 0}, "what": "one cell of amorphous Ge₀.₉Mg₀.₁O₁.₉", "formula": "Mg4Ge36O76", "method": "Quenched from the melt with the learned potential PET-MAD, which also gave the vibrations, and relaxed with its cell in r²SCAN (our DFT code). The gap with vibrations is from one snapshot, so its difference from the gap at rest is noisy. A gap is at Γ. It passes over one filled level for every 20 anions, and up to as many empty ones that are spread over fewer than ten atoms. The optical permittivity is from r²SCAN in VASP.", "check_against_measurements": {"summary": "Barriers for holes were compared with 18 photoemission values from three groups, mostly of simple oxides on GaN. A change of insulator within one group's values was 0.63 eV off, against 1.03 eV for predicting no change, but among the metal oxides alone it was hardly better than predicting no change. Barriers for electrons failed the same check (1.6 eV off, no better than no change), and oxynitrides, the interface's own dipole and the other properties are unchecked.", "properties": {"barrier for holes": {"bar": "missed, with an error in a change of 0.63 eV, where 0.5 was allowed and predicting no change gives 1.03", "least_change_taken_as_resolved": "0.65 eV"}}, "failed": {"barrier for electrons": "an error in a change of 1.63 eV, against a bar of 0.50 and 1.60 for predicting no change"}}, "known_limit": "Against 12 measured cases on GaN and SiC, ten of this method's conduction edges were within about 0.8 eV, as often high as low. MgO's was about 3 eV too low, and that of an oxide of Al and Ti 1.5 eV too high. So a change in the barrier for electrons between insulators was no better than predicting none.", "caveats": ["By our own rule, a cell is partly crystallised if its cations' strongest Bragg peak is over half a perfect crystal's. Glassy ones have 0.15 to 0.4 of it, and some lie between.", "The hybrid's gaps of these glasses can miss those of real films by about 2 eV either way. Silica's is 9.9 eV against a measured 8.9 (Afanas'ev and Stesmans, 2000), and MgO's barriers on GaN are 2.3 eV for holes and 0.1 for electrons, against a measured 1.2 and 2.8 (Supardan and colleagues, 2019)."], "quench_ps": 15.0, "partly_crystallised": false, "density_g_cm3": 3.629, "optical_permittivity_zz": 2.644, "gap_ev": {"r2scan": 3.535, "hse06": 4.734, "dielectric_dependent_pbe0": 6.851, "dielectric_dependent_pbe0_with_vibrations": 6.63}, "cations": {"Ge": {"anions_around": 4.083, "median_bond_angstrom": 1.751}, "Mg": {"anions_around": 4.25, "median_bond_angstrom": 1.994}}, "largest_force_left_ev_angstrom": 0.062, "structure_from_learned_potential": {"lattice_angstrom": [[12.122, 0.0, 0.0], [0.0, 12.122, 0.0], [0.0, 0.0, 12.122]], "sites_fractional": [["O", 0.8444, 0.8187, 0.53], ["O", 0.9633, 0.3797, 0.5226], ["O", 0.6409, 0.3082, 0.7511], ["O", 0.2792, 0.4891, 0.4736], ["Ge", 0.5375, 0.7759, 0.6418], ["Ge", 0.184, 0.7679, 0.971], ["Ge", 0.7278, 0.1206, 0.4839], ["Ge", 0.6677, 0.561, 0.2555], ["O", 0.4822, 0.1767, 0.6295], ["O", 0.2522, 0.1179, 0.5805], ["O", 0.1334, 0.8954, 0.9253], ["Ge", 0.4492, 0.051, 0.8842], ["O", 0.2764, 0.9348, 0.4544], ["O", 0.8663, 0.5685, 0.633], ["Ge", 0.7576, 0.334, 0.8356], ["Ge", 0.9127, 0.1032, 0.8127], ["Ge", 0.5443, 0.781, 0.243], ["O", 0.1123, 0.4593, 0.0517], ["O", 0.4792, 0.7373, 0.1217], ["Ge", 0.2976, 0.7088, 0.7342], ["O", 0.331, 0.3536, 0.0224], ["Ge", 0.3706, 0.4826, 0.9608], ["O", 0.7999, 0.1844, 0.8347], ["Ge", 0.6015, 0.1754, 0.711], ["O", 0.7448, 0.9049, 0.8864], ["O", 0.3234, 0.5703, 0.0655], ["Ge", 0.4766, 0.1696, 0.1109], ["O", 0.901, 0.913, 0.3189], ["O", 0.5264, 0.3171, 0.3375], ["O", 0.9913, 0.1578, 0.6878], ["O", 0.3314, 0.2797, 0.7526], ["O", 0.9039, 0.545, 0.0485], ["O", 0.1443, 0.2873, 0.9004], ["Ge", 0.3867, 0.3012, 0.3122], ["O", 0.2931, 0.576, 0.6749], ["O", 0.7242, 0.2596, 0.4495], ["O", 0.2751, 0.7118, 0.8767], ["O", 0.9979, 0.1227, 0.2349], ["O", 0.1965, 0.0896, 0.3291], ["Ge", 0.2949, 0.1033, 0.4379], ["Ge", 0.028, 0.6528, 0.3362], ["Ge", 0.8797, 0.6622, 0.1285], ["O", 0.6981, 0.4707, 0.3638], ["Mg", 0.7928, 0.715, 0.6342], ["O", 0.7588, 0.3437, 0.9819], ["O", 0.8679, 0.0813, 0.4915], ["O", 0.7785, 0.6451, 0.2261], ["O", 0.732, 0.4986, 0.8255], ["Ge", 0.6679, 0.332, 0.3405], ["O", 0.8327, 0.7634, 0.038], ["Ge", 0.3457, 0.6867, 0.1432], ["Ge", 0.0701, 0.9936, 0.0079], ["Mg", 0.9953, 0.3179, 0.6616], ["O", 0.6594, 0.8653, 0.2262], ["O", 0.3306, 0.4251, 0.2634], ["O", 0.5737, 0.6559, 0.3102], ["O", 0.6293, 0.4879, 0.1353], ["O", 0.0005, 0.089, 0.9237], ["Ge", 0.2649, 0.5302, 0.335], ["Ge", 0.1995, 0.5092, 0.5927], ["O", 0.4439, 0.7193, 0.7373], ["Ge", 0.14, 0.1366, 0.2062], ["O", 0.3494, 0.0503, 0.7806], ["Ge", 0.0307, 0.5475, 0.9762], ["O", 0.9916, 0.7059, 0.2084], ["O", 0.9165, 0.593, 0.407], ["O", 0.0812, 0.5831, 0.561], ["O", 0.4857, 0.8185, 0.5156], ["Ge", 0.7809, 0.7637, 0.9066], ["O", 0.2586, 0.4824, 0.8633], ["O", 0.4367, 0.0586, 0.4273], ["O", 0.249, 0.7849, 0.0988], ["Ge", 0.6689, 0.3534, 0.0922], ["Ge", 0.9535, 0.5179, 0.5249], ["O", 0.3754, 0.2024, 0.2069], ["O", 0.1224, 0.5473, 0.3161], ["Ge", 0.8663, 0.5314, 0.7778], ["O", 0.5583, 0.0657, 0.168], ["O", 0.8801, 0.3758, 0.7617], ["O", 0.0012, 0.5299, 0.8362], ["O", 0.6637, 0.0372, 0.3856], ["Ge", 0.6055, 0.8737, 0.8528], ["Ge", 0.2234, 0.3592, 0.8005], ["Mg", 0.1673, 0.8531, 0.5302], ["Ge", 0.9188, 0.006, 0.2101], ["Ge", 0.9445, 0.0418, 0.6061], ["Ge", 0.6657, 0.009, 0.2425], ["O", 0.1713, 0.0574, 0.0884], ["O", 0.0609, 0.7734, 0.417], ["O", 0.7248, 0.2926, 0.2128], ["O", 0.1537, 0.2721, 0.1589], ["Ge", 0.9441, 0.8634, 0.4446], ["O", 0.8926, 0.9832, 0.7287], ["O", 0.9741, 0.9342, 0.0978], ["Ge", 0.4174, 0.9145, 0.4316], ["O", 0.5503, 0.2803, 0.0571], ["O", 0.6349, 0.7301, 0.8895], ["O", 0.2227, 0.7996, 0.6613], ["O", 0.5762, 0.1002, 0.8326], ["O", 0.0327, 0.9516, 0.5322], ["Ge", 0.187, 0.3368, 0.0348], ["O", 0.845, 0.6932, 0.7981], ["O", 0.4404, 0.8611, 0.3012], ["O", 0.4007, 0.1162, 0.0009], ["O", 0.0678, 0.6856, 0.9891], ["Mg", 0.5892, 0.5899, 0.8078], ["O", 0.3204, 0.6546, 0.2845], ["O", 0.5884, 0.8941, 0.7104], ["Ge", 0.3487, 0.1559, 0.6799], ["O", 0.7869, 0.0531, 0.1802], ["O", 0.4933, 0.5045, 0.9006], ["O", 0.638, 0.675, 0.6519], ["O", 0.4907, 0.918, 0.9254], ["O", 0.317, 0.2503, 0.4249], ["O", 0.1497, 0.3914, 0.6752], ["O", 0.694, 0.107, 0.6229]]}, "structure_after_r2scan": {"lattice_angstrom": [[12.468, 0.077, -0.049], [0.077, 12.228, 0.147], [-0.049, 0.147, 11.79]], "sites_fractional": [["O", 0.8472, 0.8184, 0.5352], ["O", 0.9646, 0.3816, 0.5211], ["O", 0.6473, 0.3007, 0.7495], ["O", 0.2695, 0.4824, 0.473], ["Ge", 0.5298, 0.7709, 0.6413], ["Ge", 0.1844, 0.765, 0.9717], ["Ge", 0.7211, 0.118, 0.4862], ["Ge", 0.6736, 0.5644, 0.2555], ["O", 0.4857, 0.1758, 0.6324], ["O", 0.2628, 0.1037, 0.583], ["O", 0.1377, 0.8954, 0.9287], ["Ge", 0.4558, 0.0486, 0.8939], ["O", 0.2753, 0.933, 0.4365], ["O", 0.8613, 0.5652, 0.6278], ["Ge", 0.7594, 0.3293, 0.8371], ["Ge", 0.9178, 0.1059, 0.8161], ["Ge", 0.5468, 0.7826, 0.2361], ["O", 0.121, 0.4657, 0.0478], ["O", 0.4819, 0.7327, 0.1153], ["Ge", 0.2972, 0.712, 0.7308], ["O", 0.3289, 0.3485, 0.0273], ["Ge", 0.3778, 0.473, 0.9613], ["O", 0.8069, 0.1829, 0.8434], ["Ge", 0.6034, 0.1702, 0.7147], ["O", 0.7379, 0.8979, 0.8724], ["O", 0.3339, 0.5636, 0.0642], ["Ge", 0.4801, 0.1785, 0.1122], ["O", 0.8952, 0.9144, 0.3201], ["O", 0.5148, 0.3642, 0.3414], ["O", 0.9889, 0.1616, 0.6854], ["O", 0.3308, 0.2731, 0.7481], ["O", 0.9118, 0.5474, 0.0541], ["O", 0.1475, 0.2918, 0.8993], ["Ge", 0.388, 0.3086, 0.319], ["O", 0.2814, 0.5858, 0.6666], ["O", 0.6954, 0.257, 0.462], ["O", 0.274, 0.7109, 0.8766], ["O", 0.9962, 0.1185, 0.2391], ["O", 0.1926, 0.1107, 0.3403], ["Ge", 0.3022, 0.1032, 0.4366], ["Ge", 0.0315, 0.6618, 0.3361], ["Ge", 0.8818, 0.6656, 0.1286], ["O", 0.7052, 0.4705, 0.3658], ["Mg", 0.7851, 0.7095, 0.6284], ["O", 0.7546, 0.3367, 0.9876], ["O", 0.8607, 0.0901, 0.4903], ["O", 0.7802, 0.6481, 0.2243], ["O", 0.7312, 0.4921, 0.8243], ["Ge", 0.653, 0.3394, 0.3486], ["O", 0.8367, 0.7653, 0.0315], ["Ge", 0.3542, 0.6795, 0.1407], ["Ge", 0.0749, 0.992, 0.011], ["Mg", 0.9979, 0.3212, 0.6666], ["O", 0.6558, 0.8693, 0.2165], ["O", 0.3069, 0.4143, 0.2608], ["O", 0.5833, 0.6605, 0.3096], ["O", 0.6375, 0.4937, 0.132], ["O", 0.0126, 0.0925, 0.9231], ["Ge", 0.2625, 0.5289, 0.3315], ["Ge", 0.1921, 0.5119, 0.5911], ["O", 0.4401, 0.7068, 0.7354], ["Ge", 0.1333, 0.1368, 0.2099], ["O", 0.3587, 0.0459, 0.7874], ["Ge", 0.0317, 0.5507, 0.9752], ["O", 0.9888, 0.7168, 0.2061], ["O", 0.9212, 0.5971, 0.3996], ["O", 0.0748, 0.5835, 0.5584], ["O", 0.4791, 0.8105, 0.5095], ["Ge", 0.7755, 0.7595, 0.9015], ["O", 0.2748, 0.4764, 0.8542], ["O", 0.4375, 0.0501, 0.4258], ["O", 0.2508, 0.7726, 0.1025], ["Ge", 0.6616, 0.3566, 0.0931], ["Ge", 0.9513, 0.5183, 0.5218], ["O", 0.3903, 0.204, 0.22], ["O", 0.1281, 0.5647, 0.3061], ["Ge", 0.8618, 0.5271, 0.7777], ["O", 0.5684, 0.075, 0.1581], ["O", 0.8799, 0.3737, 0.7653], ["O", 0.9954, 0.5291, 0.8343], ["O", 0.6658, 0.0349, 0.3835], ["Ge", 0.6, 0.8679, 0.8553], ["Ge", 0.2304, 0.3559, 0.7978], ["Mg", 0.1668, 0.8685, 0.5272], ["Ge", 0.9171, 0.0069, 0.2078], ["Ge", 0.9412, 0.0477, 0.6045], ["Ge", 0.6691, 0.0107, 0.2364], ["O", 0.1706, 0.0508, 0.099], ["O", 0.0603, 0.7796, 0.4195], ["O", 0.7012, 0.2869, 0.221], ["O", 0.1456, 0.2697, 0.156], ["Ge", 0.9432, 0.864, 0.4481], ["O", 0.8967, 0.9877, 0.733], ["O", 0.9741, 0.936, 0.0958], ["Ge", 0.4127, 0.9087, 0.423], ["O", 0.541, 0.2951, 0.0556], ["O", 0.6331, 0.7249, 0.8945], ["O", 0.2326, 0.8125, 0.6576], ["O", 0.5794, 0.0972, 0.8421], ["O", 0.0269, 0.9572, 0.5307], ["Ge", 0.1883, 0.34, 0.036], ["O", 0.8365, 0.6854, 0.7949], ["O", 0.4418, 0.8599, 0.29], ["O", 0.4041, 0.1204, 0.0053], ["O", 0.0689, 0.6872, 0.9807], ["Mg", 0.5901, 0.5841, 0.812], ["O", 0.3362, 0.643, 0.2865], ["O", 0.5663, 0.8904, 0.7122], ["Ge", 0.3561, 0.1497, 0.681], ["O", 0.7883, 0.0529, 0.1737], ["O", 0.4999, 0.4922, 0.9047], ["O", 0.6343, 0.6767, 0.6528], ["O", 0.4973, 0.9163, 0.9397], ["O", 0.3351, 0.2466, 0.4382], ["O", 0.1499, 0.3933, 0.6753], ["O", 0.69, 0.0943, 0.6284]]}, "run_times": ["r²SCAN and HSE06 on the channel's crystal in our DFT code (4 atoms): 11 s on 16 vCPUs (Intel Xeon).", "melt, quench and vibrations of the glass with PET-MAD, 6 runs (116 atoms): 2,576 to 3,053 s each on 4 vCPUs (AMD EPYC).", "r²SCAN relaxation of the glass in our DFT code, 6 runs (116 atoms): 198 to 528 s each on 16 vCPUs (AMD EPYC, Intel Xeon).", "levels of the glass in our DFT code, once with HSE06 and twice with dielectric-dependent PBE0, 6 runs (116 atoms): 455 to 645 s each on 16 vCPUs (AMD EPYC).", "melt and quench of the insulator on the channel with PET-MAD, 10 runs (296 atoms): 809 to 2,228 s each on 16 vCPUs (AMD EPYC, Intel Xeon).", "r²SCAN relaxation of the stack in our DFT code, 10 runs (386 atoms): 384 to 1,216 s each on 16 vCPUs (Intel Xeon)."]}